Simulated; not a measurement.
{"formula": "Zn2Sn2As3N", "space_group": "C2", "property": "point defect", "of": {"defect": "Zn vacancy"}, "method": {"name": "r²SCAN supercell at one k-point, searched from several starting structures in PBEsol, corrected for its size, and set against HSE06's band edges", "program": "VASP 6.6.1, with our DFT code for the band edges and the permittivity, and pydefect 0.10.1 for the correction", "known_error": "This sort of defect wasn't checked systematically, but donors' levels deeper than 0.1 eV were 0.4 eV from measured ones on average, and anion vacancies' 0.6 eV; formation energies were 0.5 eV off for Schottky and Frenkel pairs, nearly all in halides, and a like calculation of neutral oxygen vacancies was 0.8 eV off; those tests had no host whose gap r²SCAN closes."}, "notes": ["Charges from +2 to −2 were calculated, in a supercell of 48 atoms whose images lie 10.5 Å apart. There, at one mean-value k-point, away from Γ, VASP relaxed 34 defect structures with PBEsol, and then, with r²SCAN, the best at each charge that the defect held. A relaxation stops, often at its first step in the second functional, once it is predicted to gain under 4 meV more in the first or 8 meV in the second, and that gain is counted. One that runs out of steps may have up to 50 meV left. The size correction (after Kumagai and Oba) uses a static permittivity of 16 to 21 by axis, from our DFT code's perturbation theory with r²SCAN. That functional gives this crystal next to no gap, so the permittivity is a rough one, from a coarse k-mesh that avoids the points of high symmetry.", "At a charge of 0 or above, the vacancy's holes can bond the anions around it in many ways. So further starting structures brought those anions together, or moved one towards the empty site. The most promising new structures, if any, were also relaxed in r²SCAN, and count where it finds them clearly lower. A still lower one isn't ruled out.", "The values leave out spin–orbit coupling."], "caution": "Some of these results are doubtful; see the notes after them.", "structure": {"cell": {"a": 12.356, "b": 5.621, "c": 5.576, "beta": 116.45}, "sites": [["Zn", "4c", 0.1066, 0, 0.8103], ["Sn", "4c", 0.1169, 0.4271, 0.3949], ["As", "2a", 0, 0.7284, 0], ["As", "4c", 0.2488, 0.7098, 0.7829], ["N", "2b", 0, 0.2142, 0.5]], "relaxed_in": "r²SCAN", "starting_structure": "a calculated one from the Open Quantum Materials Database"}, "values": {"host_band_gap_eV": 0.28, "stable_charges": [0], "further_charges_may_be_stable": true, "transition_levels": [], "formation_energy_with_fermi_level_at_valence_band_top_eV": {"+2": 2.54, "+1": 2.39, "0": 2.27, "-2": 3.25}, "formation_energy_with_fermi_level_in_mid_gap_eV": 2.27, "growth_for_these_energies": {"chemical_potentials_from_elements_at_0_K_eV": {"Zn": -0.03}, "in_equilibrium_with": ["the phases into which the crystal would decompose, in its place", "elemental Sn", "solid ZnSnAs₂ from the Materials Project", "solid ZnSnN₂ from the Materials Project", "solid Zn₃As₂ from the Materials Project"]}}, "ground_state": {"method": "r²SCAN", "program": "our DFT code", "energy_above_hull_meV_per_atom": 92, "magnetic_order": "none"}, "notes_on_the_results": {"notes": ["Aligned by the mean electrostatic potential, HSE06's valence-band top lies 0.20 eV below r²SCAN's, and its conduction-band bottom 0.08 eV above r²SCAN's, whose gap is 0.00 eV with the supercell's settings. Since its bands meet or nearly do, r²SCAN's edges needn't be the same states as HSE06's, so whatever rests on them is rough. Unless it is said below, a deep level stays put while those edges move, so its depth changes by that edge's shift.", "The defect is neutral at every Fermi level, with no level in the gap. No positive state was found to be stable in the gap (though the crossing (+1/0) lies only 0.12 eV inside the valence band). No negative state was found to be stable in the gap (though the crossing (0/−2) lies only 0.21 eV inside the conduction band).", "At a charge of 0, one As atom nearby moves 1.3 Å towards the site, and then has 2 As at 2.59 to 2.80 Å and 2 Sn at 2.76 to 2.87 Å.", "At a charge of +2 it or the atoms near it can rearrange, but the best such structure that was found misses being stable by 0.27 eV where it comes nearest: one As atom nearby moves 2.2 Å, into the empty site, and then has 1 N at 1.96 Å and 2 As at 2.53 to 2.55 Å.", "By these energies the crystal can't form from N₂ at 1000 K and 1 bar (−1.03 eV for N), so, of the growths that its competing phases allow, the one that needs the least of that gas is taken, whether or not it is the best. These energies put the crystal 92 meV per atom above its competing phases of other formulas, so it is taken as level with them, which narrows the chemical potentials' range or fixes them.", "With the Fermi level at the valence-band top, Sn on Zn's site and a distant vacancy of Sn together cost 0.7 eV less, so there this vacancy may turn into such a pair.", "No growth is in equilibrium with so unstable a crystal. Its own atoms' chemical potentials are on average 0.09 eV higher than those that are used, and one element's may be many times that, which would shift the formation energies, but not the levels.", "At a charge of +1, where it isn't stable, the last carriers may be the band's own, which only so small a cell holds near the defect. Only the nearest neighbours are listed, so longer bonds may be left out.", "The remaining notes are on the crystal's structure and ground state.", "The ground state's bands, in r²SCAN, touch or overlap only slightly, and that functional can close a real gap."]}, "run_times": {"this_property": ["Our DFT code, r²SCAN single point (8 atoms, 48 k-points): 9 s on 4 vCPUs (Intel Xeon Platinum 8488C).", "Our DFT code, HSE06 single point with band energies, 3 runs (8 atoms, 5×5×5 k-mesh): from 2.7 min (bands at 2 k-points) to 3.3 min (bands at 5 k-points) on 16 vCPUs (AMD EPYC), summing to 9.0 min.", "Our DFT code, r²SCAN single point with band energies (8 atoms, 135 k-points, bands at 4 k-points): 19 s on 4 vCPUs (Intel Xeon Platinum 8488C).", "Our DFT code, r²SCAN DFPT permittivity and Born charges with their ground state (8 atoms, 48 k-points): 7.2 min on 4 vCPUs (AMD EPYC).", "Our DFT code, r²SCAN DFPT Γ-point phonons with their ground state (8 atoms, 48 k-points): 38 min on 4 vCPUs (Intel Xeon 6975P-C).", "pydefect, finite-size charge corrections, 25 runs: 2 to 3 s each on 4 vCPUs (AMD EPYC), summing to 59 s.", "Its runs, timed or not, include those on the perfect crystal, and any on an element, but not those behind its hull of competing phases."]}}